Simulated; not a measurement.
{"formula": "Cs2CrRhS4", "space_group": "C2/c", "property": "effective masses", "method": {"name": "r²SCAN+rVV10 without spin–orbit coupling or phonons, as the bare bands' conductivity masses, averaged over each edge's carriers at 300 K", "program": "The DFT code and BoltzTraP2 26.3.1"}, "notes": ["A carrier's mass is the harmonic mean over directions.", "The distance to the next band is the least at one k-point, among the states within 0.1 eV of the edge.", "The masses are averaged over magnetic domains.", "The moments are held in their order, which a real crystal may have lost at 300 K. Another order, even of nearly the same energy, can halve or double a heavy mass.", "The remaining notes are on the crystal's structure and ground state.", "r²SCAN+rVV10 can choose the wrong magnetic order, or give one to a crystal that really has none."], "caution": "Some of these results are doubtful; see the notes after them.", "values": {"electron_mass_mₑ": 10, "electron_masses_by_direction_mₑ": {"along b": 8.9, "normal to the bc plane": 9.6, "along c": 14}, "electron_density_of_states_mass_mₑ": 9.7, "effective_density_of_conduction_states_at_300_K_per_cm3": 7.5e+20, "distance_to_the_next_conduction_band_of_its_spin_eV": 0.01, "hole_mass_mₑ": 4.0, "hole_masses_by_direction_mₑ": {"along b": 2.8, "at 5° from the normal to the bc plane": 4.2, "at 5° from c": 6.5}, "hole_density_of_states_mass_mₑ": 4.3, "effective_density_of_valence_states_at_300_K_per_cm3": 2.2e+20, "distance_to_the_next_valence_band_of_its_spin_eV": 0.0}, "structure": {"cell": {"a": 13.443, "b": 5.427, "c": 13.664, "beta": 117.81}, "sites": [["Cs", "8f", 0.1614, 0.2315, 0.0791], ["Cr", "4e", 0, 0.4953, 0.25], ["Rh", "4e", 0, 0.9995, 0.25], ["S", "8f", 0.0813, 0.2737, 0.6802], ["S", "8f", 0.1227, 0.2733, 0.3776]], "relaxed_in": "r²SCAN+rVV10", "starting_structure": "a calculated one from the Alexandria database"}, "ground_state": {"method": "r²SCAN+rVV10", "program": "dft", "energy_above_hull_meV_per_atom": 105, "magnetic_order": "antiferromagnetic"}, "notes_on_the_results": {"notes": ["The gap of these bands, 0.22 eV, is well under HSE06's, 0.97, but HSE06 can overstate the gaps of such compounds, so either may be the nearer.", "The real crystal may be a metal, without these band edges.", "The magnetic cell is twice as large as the crystal's primitive cell. That folds the bands, so the next band can be the same one, brought from another wavevector.", "The remaining notes are on the crystal's structure and ground state.", "The crystal's relaxation began in space group Fddd with 16 atoms in the primitive cell, and didn't keep that symmetry.", "Calculated moments can open a gap as narrow as this crystal's in one that is really a metal, as r²SCAN's do in TaSe₂, though a real gap may also be wider."], "on_the_method": {"known_error": "We have no test on magnets or on bands as narrow as its electrons' and holes', whose masses depend strongly on the functional, and whose real carriers often hop as small polarons."}}, "run_times": {"this_property": ["r²SCAN+rVV10 single point with band energies, 6 runs (32 atoms, 120 k-points, spin-polarised): from 70 s (bands at 37 k-points) to 9.6 min (bands at 320 k-points) on 16 vCPUs, summing to 29 min.", "BoltzTraP2, band interpolation and Boltzmann transport (32 atoms, 22 bands, 380 irreducible k-points): 6 s on 4 vCPUs (AMD EPYC).", "Together these used 7.8 vCPU-hours."]}}